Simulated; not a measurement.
{"formula": "La3ZnAlS7", "space_group": "P6_3", "property": "elastic stiffness", "method": {"name": "r²SCAN, from the stresses under strains of about 1% with the atoms relaxed, at 0 K", "program": "dft", "known_error": "In our tests of r²SCAN on semiconductors and insulators without moments, the bulk modulus was typically 6% from the measured one (167 crystals), and the shear modulus 4%, mostly too high (57)."}, "notes": ["The constants are the independent ones, in Voigt's notation, with x along a and y in the plane of a and b.", "The first three moduli are a polycrystal's, as Hill's means of Reuss's and Voigt's bounds, and they give the sound speeds and the Debye temperature. The hydrostatic bulk modulus is a single crystal's, in the limit of zero pressure. The minimum conductivity is Cahill's estimate of what vibrations alone would carry in the same solid fully disordered, at high temperature, and isn't the crystal's.", "An elastically stable crystal can still have unstable vibrations.", "The remaining notes are on the crystal's structure and ground state.", "A crystal with this formula and space group has been made, but this one began from another, predicted structure, and needn't have the same arrangement of atoms.", "The gap in r²SCAN is typically 20 to 30% too narrow, by our tests."], "values": {"bulk_modulus_GPa": 59.1, "shear_modulus_GPa": 28.8, "young_modulus_GPa": 74.4, "poisson_ratio": 0.29, "elastically_stable": true, "elastic_constants_GPa": {"C11": 111, "C12": 34.7, "C13": 47.6, "C33": 63.8, "C44": 32.7}, "density_g_per_cm3": 4.35, "hydrostatic_bulk_modulus_GPa": 57.5, "bulk_modulus_bounds_GPa": [57.5, 60.7], "shear_modulus_bounds_GPa": [26.4, 31.2], "universal_anisotropy_index": 0.96, "bulk_over_shear_modulus": 2.05, "young_moduli_along_x_y_z_GPa": [76.0, 76.0, 32.8], "linear_compressibilities_along_x_y_z_per_TPa": [3.38, 3.38, 10.6], "longitudinal_sound_speed_km_per_s": 4.73, "transverse_sound_speed_km_per_s": 2.57, "mean_sound_speed_km_per_s": 2.87, "debye_temperature_K": 299, "minimum_lattice_thermal_conductivity_W_per_m_K": 0.67}, "structure": {"cell": {"a": 10.273, "c": 6.124}, "sites": [["La", "6c", 0.1381, 0.3753, 0], ["Zn", "2a", 0, 0, 0.0659], ["Al", "2b", "1/3", "2/3", 0.419], ["S", "2b", "1/3", "2/3", 0.7825], ["S", "6c", 0.0931, 0.2487, 0.5348], ["S", "6c", 0.1036, 0.5829, 0.2726]], "relaxed_in": "r²SCAN", "starting_structure": "a calculated one from the Alexandria database"}, "ground_state": {"method": "r²SCAN", "program": "dft", "energy_above_hull_meV_per_atom": 7, "magnetic_order": "none"}, "run_times": {"this_property": ["r²SCAN relaxation in a fixed cell for the elastic constants, 5 runs (24 atoms, 45 k-points): from 20 s (4 steps) to 64 s (5 steps) on 16 vCPUs (AMD EPYC), summing to 3.1 min."]}}